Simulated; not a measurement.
{"formula": "Co2Sb3", "space_group": "R-3c", "property": "orbital make-up of the electronic states", "method": {"name": "r²SCAN, with Löwdin's projections of the states", "program": "our DFT code", "known_error": "In our tests on 61 crystals, our DFT code and VASP agreed within 0.05 eV on a centre and 1 point on a share nine times in ten, but another choice of orbitals often changes a share by 10 to 60% of itself, and typically moves a centre by 0.1 eV, or by 0.3 for an early metal's d and 0.7 for a metal's p."}, "notes": ["Our DFT code projects the states on free atoms' orbitals, made orthogonal by Löwdin's method, and our own script averages over energy, so counts and shares are approximate.", "A shell's centre is the mean energy of the middle 80% of its filled states, over all its element's atoms, and its marks are the means around their 10% and 90% points. Its count includes its share of the bonds, so a formally empty shell has one too.", "Energies are from the Fermi level, and states are counted down to −12 eV, or −17 for Sb 5s and Sb 5p. A shell may have gaps between its marks, so its centre is a mean and needn't be a level. Weight in a distant band can pull a mark far out, and the centre too.", "Densities of states are of both spins, and are converged to about 5%, except beside narrow peaks and in dips. Those at the Fermi level are averaged over about 0.1 eV, so beside a steep edge they take in its tail.", "The rest of the states lies in shells that aren't named, such as most elements' outer s, or in no orbital, as between the atoms. Most metals' empty p shells aren't projected on, so their neighbours' counts and shares take in part of that weight.", "These states are calculated without spin–orbit coupling, which would split Sb 5p.", "The remaining notes are on the crystal's structure and ground state.", "r²SCAN puts the magnetic metals Cr, Fe and Co too low in energy beside many of their compounds, so one that has been made can seem unstable, most of all where that element is among its competing phases."], "caution": "The crystal's structure or ground state is in some doubt; see the notes after the results.", "structure": {"cell": {"a": 6.489, "c": 15.726}, "sites": [["Co", "12c", 0, 0, 0.1662], ["Sb", "18e", 0.3395, 0, 0.25]], "relaxed_in": "r²SCAN", "starting_structure": "a calculated one from the Open Quantum Materials Database"}, "values": {"filled_shells": {"Co 3d": {"electrons_per_atom": 8.1, "centre_eV": -1.83, "lower_mark_eV": -3.6, "upper_mark_eV": -0.7}, "Sb 5s": {"electrons_per_atom": 1.7, "centre_eV": -9.61, "lower_mark_eV": -11.7, "upper_mark_eV": -5.3}, "Sb 5p": {"electrons_per_atom": 3.3, "centre_eV": -3.53, "lower_mark_eV": -7.1, "upper_mark_eV": -1.2}}, "states_at_the_fermi_level_per_eV_per_atom": 0.54, "mean_states_per_eV_per_atom_in_ranges_from_the_fermi_level": {"−1.5 to 0 eV": 1.07, "−0.3 to 0 eV": 0.66, "0 to 0.3 eV": 0.59, "0 to 1.5 eV": 0.5}, "shares_at_the_fermi_level_percent": {"Co 3d": 57, "Sb 5p": 35, "Sb 5s": 5, "the rest": 4}, "states_at_the_fermi_level_per_eV_per_atom_of_its_element": {"Co 3d": 0.77, "Sb 5s": 0.041, "Sb 5p": 0.31}}, "ground_state": {"method": "r²SCAN", "program": "our DFT code", "energy_above_hull_meV_per_atom": 97, "magnetic_order": "ferromagnetic"}, "notes_on_the_results": {"notes": ["Within 1.5 eV of the Fermi level the density of states, per eV and atom and averaged over about 0.1 eV, is highest (2.00) at −1.35 eV. Within 1.5 eV of the Fermi level it is lowest (0.42) at +0.60 eV.", "The remaining notes are on the crystal's structure and ground state.", "DFT often gives a metal weak moments that the real one lacks, so this one's may not be real."]}, "run_times": {"this_property": ["Our DFT code, r²SCAN single point with density of states (10 atoms, 7×7×7 k-mesh, 13×13×13 k-mesh for the density of states, spin-polarised): 61 s on 16 vCPUs (AMD EPYC)."]}}